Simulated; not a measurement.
{"material": "amorphous Hf₀.₇La₀.₃O₁.₅₉N₀.₁₈ on GaN", "family": "amorphous insulators on GaN and silicon carbide", "design": {"channel": "GaN", "host": "Hf", "guest": "La", "share": 0.3, "nitrogen": 0.1}, "what": "one periodic stack of amorphous Hf₀.₇La₀.₃O₁.₅₉N₀.₁₈ and GaN(0001), with two interfaces", "formula": "Ga120Hf26La11H18N127O67", "method": "Quenched from the melt with the learned potential PET-MAD, and partly relaxed in r²SCAN with the channel's inner planes held. The barriers use this stack's line-up, HSE06 edges for the channel, and dielectric-dependent PBE0 edges for the vibrating glass. The channel is two mirrored halves, whose backs are capped with hydrogen and face each other across a gap.", "check_against_measurements": {"summary": "Barriers for holes were compared with 18 photoemission values from three groups, mostly of simple oxides on GaN. A change of insulator within one group's values was 0.63 eV off, against 1.03 eV for predicting no change, but among the metal oxides alone it was hardly better than predicting no change. Barriers for electrons failed the same check (1.6 eV off, no better than no change), and oxynitrides, the interface's own dipole and the other properties are unchecked.", "properties": {"barrier for holes": {"bar": "missed, with an error in a change of 0.63 eV, where 0.5 was allowed and predicting no change gives 1.03", "least_change_taken_as_resolved": "0.65 eV"}}, "failed": {"barrier for electrons": "an error in a change of 1.63 eV, against a bar of 0.50 and 1.60 for predicting no change"}}, "known_limit": "Against 12 measured cases on GaN and SiC, ten of this method's conduction edges were within about 0.8 eV, as often high as low. MgO's was about 3 eV too low, and that of an oxide of Al and Ti 1.5 eV too high. So a change in the barrier for electrons between insulators was no better than predicting none.", "caveats": ["By our own rule, a cell is partly crystallised if its cations' strongest Bragg peak is over half a perfect crystal's. Glassy ones have 0.15 to 0.4 of it, and some lie between.", "The hybrid's gaps of these glasses can miss those of real films by about 2 eV either way. Silica's is 9.9 eV against a measured 8.9 (Afanas'ev and Stesmans, 2000), and MgO's barriers on GaN are 2.3 eV for holes and 0.1 for electrons, against a measured 1.2 and 2.8 (Supardan and colleagues, 2019)."], "against_photoemission": "This very pair wasn't compared. In the check's HfO₂ on GaN, the barrier for holes is 0.31 eV above the median of 2 series of measurements (whose values span 1.3 eV). Nitrogen moves the valence edge, and this design may miss by another amount.", "quench_ps": 13.8, "partly_crystallised": false, "strongest_bragg_peak_of_the_cations": 0.319, "barriers_ev": {"electrons": 1.68, "holes": 0.261}, "r2scan_gap_at_one_k_point_ev": 1.837, "largest_force_left_ev_angstrom": 0.108, "structure_from_learned_potential": {"lattice_angstrom": [[9.567, 5.524, 0.0], [-9.567, 5.524, 0.0], [0.0, 0.0, 45.829]], "sites_fractional": [["Ga", 0.9945, 0.4979, 0.6105], ["Ga", 0.1645, 0.8343, 0.6114], ["Ga", 0.0001, 0.9978, 0.6119], ["Ga", 0.1626, 0.3314, 0.6108], ["Ga", 0.3281, 0.6695, 0.6117], ["Ga", 0.3289, 0.1627, 0.6133], ["Ga", 0.5022, 0.5019, 0.6016], ["Ga", 0.6555, 0.8248, 0.6138], ["Ga", 0.4982, 0.9995, 0.6153], ["Ga", 0.6664, 0.3322, 0.612], ["Ga", 0.8304, 0.6633, 0.6164], ["Ga", 0.8307, 0.163, 0.6118], ["N", 0.1614, 0.6659, 0.5975], ["N", 0.3341, 0.0009, 0.5988], ["N", 0.1662, 0.1663, 0.5982], ["N", 0.3323, 0.5021, 0.5983], ["N", 0.4951, 0.8346, 0.5982], ["N", 0.4952, 0.3294, 0.5982], ["N", 0.67, 0.6677, 0.5973], ["N", 0.8286, 0.9926, 0.5993], ["N", 0.663, 0.1634, 0.5989], ["N", 0.8285, 0.4996, 0.5983], ["N", 0.9945, 0.8284, 0.5987], ["N", 0.9976, 0.3319, 0.5971], ["Ga", 0.1658, 0.6669, 0.5552], ["Ga", 0.3342, 0.9997, 0.556], ["Ga", 0.1667, 0.166, 0.5555], ["Ga", 0.3308, 0.5006, 0.5543], ["Ga", 0.4999, 0.8346, 0.5559], ["Ga", 0.4994, 0.3298, 0.5545], ["Ga", 0.6711, 0.6705, 0.5546], ["Ga", 0.8328, 0.9989, 0.5562], ["Ga", 0.6658, 0.1652, 0.556], ["Ga", 0.8327, 0.5008, 0.5558], ["Ga", 0.9989, 0.8321, 0.556], ["Ga", 0.999, 0.333, 0.555], ["N", 0.0, 0.5, 0.5416], ["N", 0.1667, 0.8333, 0.5416], ["N", 0.0, 0.0, 0.5416], ["N", 0.1667, 0.3333, 0.5416], ["N", 0.3333, 0.6667, 0.5416], ["N", 0.3333, 0.1667, 0.5416], ["N", 0.5, 0.5, 0.5416], ["N", 0.6667, 0.8333, 0.5416], ["N", 0.5, 0.0, 0.5416], ["N", 0.6667, 0.3333, 0.5416], ["N", 0.8333, 0.6667, 0.5416], ["N", 0.8333, 0.1667, 0.5416], ["Ga", 0.0, 0.5, 0.4989], ["Ga", 0.1667, 0.8333, 0.4989], ["Ga", 0.0, 0.0, 0.4989], ["Ga", 0.1667, 0.3333, 0.4989], ["Ga", 0.3333, 0.6667, 0.4989], ["Ga", 0.3333, 0.1667, 0.4989], ["Ga", 0.5, 0.5, 0.4989], ["Ga", 0.6667, 0.8333, 0.4989], ["Ga", 0.5, 0.0, 0.4989], ["Ga", 0.6667, 0.3333, 0.4989], ["Ga", 0.8333, 0.6667, 0.4989], ["Ga", 0.8333, 0.1667, 0.4989], ["N", 0.1667, 0.6667, 0.4849], ["N", 0.3333, 1.0, 0.4849], ["N", 0.1667, 0.1667, 0.4849], ["N", 0.3333, 0.5, 0.4849], ["N", 0.5, 0.8333, 0.4849], ["N", 0.5, 0.3333, 0.4849], ["N", 0.6667, 0.6667, 0.4849], ["N", 0.8333, 1.0, 0.4849], ["N", 0.6667, 0.1667, 0.4849], ["N", 0.8333, 0.5, 0.4849], ["N", 0.0, 0.8333, 0.4849], ["N", 1.0, 0.3333, 0.4849], ["Ga", 0.1667, 0.6667, 0.4422], ["Ga", 0.3333, 1.0, 0.4422], ["Ga", 0.1667, 0.1667, 0.4422], ["Ga", 0.3333, 0.5, 0.4422], ["Ga", 0.5, 0.8333, 0.4422], ["Ga", 0.5, 0.3333, 0.4422], ["Ga", 0.6667, 0.6667, 0.4422], ["Ga", 0.8333, 1.0, 0.4422], ["Ga", 0.6667, 0.1667, 0.4422], ["Ga", 0.8333, 0.5, 0.4422], ["Ga", 0.0, 0.8333, 0.4422], ["Ga", 1.0, 0.3333, 0.4422], ["N", 0.0, 0.5, 0.4282], ["N", 0.1667, 0.8333, 0.4282], ["N", 0.0, 0.0, 0.4282], ["N", 0.1667, 0.3333, 0.4282], ["N", 0.3333, 0.6667, 0.4282], ["N", 0.3333, 0.1667, 0.4282], ["N", 0.5, 0.5, 0.4282], ["N", 0.6667, 0.8333, 0.4282], ["N", 0.5, 0.0, 0.4282], ["N", 0.6667, 0.3333, 0.4282], ["N", 0.8333, 0.6667, 0.4282], ["N", 0.8333, 0.1667, 0.4282], ["Ga", 0.0, 0.5, 0.3855], ["Ga", 0.1667, 0.8333, 0.3855], ["Ga", 0.0, 0.0, 0.3855], ["Ga", 0.1667, 0.3333, 0.3855], ["Ga", 0.3333, 0.6667, 0.3855], ["Ga", 0.3333, 0.1667, 0.3855], ["Ga", 0.5, 0.5, 0.3855], ["Ga", 0.6667, 0.8333, 0.3855], ["Ga", 0.5, 0.0, 0.3855], ["Ga", 0.6667, 0.3333, 0.3855], ["Ga", 0.8333, 0.6667, 0.3855], ["Ga", 0.8333, 0.1667, 0.3855], ["N", 0.1667, 0.6667, 0.3716], ["N", 0.3333, 1.0, 0.3716], ["N", 0.1667, 0.1667, 0.3716], ["N", 0.3333, 0.5, 0.3716], ["N", 0.5, 0.8333, 0.3716], ["N", 0.5, 0.3333, 0.3716], ["N", 0.6667, 0.6667, 0.3716], ["N", 0.8333, 1.0, 0.3716], ["N", 0.6667, 0.1667, 0.3716], ["N", 0.8333, 0.5, 0.3716], ["N", 0.0, 0.8333, 0.3716], ["N", 1.0, 0.3333, 0.3716], ["H", 0.3333, 1.0, 0.3493], ["H", 0.1667, 0.1667, 0.3493], ["H", 0.3333, 0.5, 0.3493], ["H", 0.5, 0.8333, 0.3493], ["H", 0.6667, 0.6667, 0.3493], ["H", 0.6667, 0.1667, 0.3493], ["H", 0.8333, 0.5, 0.3493], ["H", 0.0, 0.8333, 0.3493], ["H", 1.0, 0.3333, 0.3493], ["Ga", 0.0016, 0.4959, 0.9995], ["Ga", 0.1689, 0.8282, 0.0008], ["Ga", 0.0059, 0.996, 0.0015], ["Ga", 0.1688, 0.3309, 0.9996], ["Ga", 0.3319, 0.6616, 0.003], ["Ga", 0.3319, 0.16, 0.9975], ["Ga", 0.499, 0.4951, 0.0004], ["Ga", 0.6598, 0.8255, 0.0042], ["Ga", 0.5004, 0.9965, 0.0003], ["Ga", 0.6667, 0.3267, 0.9983], ["Ga", 0.834, 0.6606, 0.9992], ["Ga", 0.8382, 0.1645, 0.9992], ["N", 0.1641, 0.6613, 0.0145], ["N", 0.3328, 0.9972, 0.014], ["N", 0.1696, 0.1652, 0.0139], ["N", 0.3339, 0.4953, 0.015], ["N", 0.4956, 0.8306, 0.0159], ["N", 0.5, 0.3273, 0.0124], ["N", 0.6671, 0.6598, 0.0142], ["N", 0.8342, 0.9942, 0.0134], ["N", 0.6709, 0.1639, 0.0133], ["N", 0.833, 0.4927, 0.0132], ["N", 0.0003, 0.826, 0.0142], ["N", 0.003, 0.3319, 0.0137], ["Ga", 0.1657, 0.6659, 0.0571], ["Ga", 0.3333, 0.0002, 0.0565], ["Ga", 0.168, 0.1671, 0.0565], ["Ga", 0.3333, 0.4988, 0.0571], ["Ga", 0.499, 0.8337, 0.0578], ["Ga", 0.5, 0.332, 0.0558], ["Ga", 0.667, 0.6648, 0.0569], ["Ga", 0.8342, 0.0003, 0.0566], ["Ga", 0.6677, 0.1669, 0.0562], ["Ga", 0.8332, 0.4986, 0.0561], ["Ga", 0.9998, 0.8319, 0.0567], ["Ga", 0.0007, 0.3335, 0.0564], ["N", 0.0, 0.5, 0.0706], ["N", 0.1667, 0.8333, 0.0706], ["N", 0.0, 0.0, 0.0706], ["N", 0.1667, 0.3333, 0.0706], ["N", 0.3333, 0.6667, 0.0706], ["N", 0.3333, 0.1667, 0.0706], ["N", 0.5, 0.5, 0.0706], ["N", 0.6667, 0.8333, 0.0706], ["N", 0.5, 0.0, 0.0706], ["N", 0.6667, 0.3333, 0.0706], ["N", 0.8333, 0.6667, 0.0706], ["N", 0.8333, 0.1667, 0.0706], ["Ga", 0.0, 0.5, 0.1133], ["Ga", 0.1667, 0.8333, 0.1133], ["Ga", 0.0, 0.0, 0.1133], ["Ga", 0.1667, 0.3333, 0.1133], ["Ga", 0.3333, 0.6667, 0.1133], ["Ga", 0.3333, 0.1667, 0.1133], ["Ga", 0.5, 0.5, 0.1133], ["Ga", 0.6667, 0.8333, 0.1133], ["Ga", 0.5, 0.0, 0.1133], ["Ga", 0.6667, 0.3333, 0.1133], ["Ga", 0.8333, 0.6667, 0.1133], ["Ga", 0.8333, 0.1667, 0.1133], ["N", 0.1667, 0.6667, 0.1273], ["N", 0.3333, 1.0, 0.1273], ["N", 0.1667, 0.1667, 0.1273], ["N", 0.3333, 0.5, 0.1273], ["N", 0.5, 0.8333, 0.1273], ["N", 0.5, 0.3333, 0.1273], ["N", 0.6667, 0.6667, 0.1273], ["N", 0.8333, 1.0, 0.1273], ["N", 0.6667, 0.1667, 0.1273], ["N", 0.8333, 0.5, 0.1273], ["N", 0.0, 0.8333, 0.1273], ["N", 1.0, 0.3333, 0.1273], ["Ga", 0.1667, 0.6667, 0.17], ["Ga", 0.3333, 1.0, 0.17], ["Ga", 0.1667, 0.1667, 0.17], ["Ga", 0.3333, 0.5, 0.17], ["Ga", 0.5, 0.8333, 0.17], ["Ga", 0.5, 0.3333, 0.17], ["Ga", 0.6667, 0.6667, 0.17], ["Ga", 0.8333, 1.0, 0.17], ["Ga", 0.6667, 0.1667, 0.17], ["Ga", 0.8333, 0.5, 0.17], ["Ga", 0.0, 0.8333, 0.17], ["Ga", 1.0, 0.3333, 0.17], ["N", 0.0, 0.5, 0.184], ["N", 0.1667, 0.8333, 0.184], ["N", 0.0, 0.0, 0.184], ["N", 0.1667, 0.3333, 0.184], ["N", 0.3333, 0.6667, 0.184], ["N", 0.3333, 0.1667, 0.184], ["N", 0.5, 0.5, 0.184], ["N", 0.6667, 0.8333, 0.184], ["N", 0.5, 0.0, 0.184], ["N", 0.6667, 0.3333, 0.184], ["N", 0.8333, 0.6667, 0.184], ["N", 0.8333, 0.1667, 0.184], ["Ga", 0.0, 0.5, 0.2267], ["Ga", 0.1667, 0.8333, 0.2267], ["Ga", 0.0, 0.0, 0.2267], ["Ga", 0.1667, 0.3333, 0.2267], ["Ga", 0.3333, 0.6667, 0.2267], ["Ga", 0.3333, 0.1667, 0.2267], ["Ga", 0.5, 0.5, 0.2267], ["Ga", 0.6667, 0.8333, 0.2267], ["Ga", 0.5, 0.0, 0.2267], ["Ga", 0.6667, 0.3333, 0.2267], ["Ga", 0.8333, 0.6667, 0.2267], ["Ga", 0.8333, 0.1667, 0.2267], ["N", 0.1667, 0.6667, 0.2407], ["N", 0.3333, 1.0, 0.2407], ["N", 0.1667, 0.1667, 0.2407], ["N", 0.3333, 0.5, 0.2407], ["N", 0.5, 0.8333, 0.2407], ["N", 0.5, 0.3333, 0.2407], ["N", 0.6667, 0.6667, 0.2407], ["N", 0.8333, 1.0, 0.2407], ["N", 0.6667, 0.1667, 0.2407], ["N", 0.8333, 0.5, 0.2407], ["N", 0.0, 0.8333, 0.2407], ["N", 1.0, 0.3333, 0.2407], ["H", 0.3333, 1.0, 0.2629], ["H", 0.1667, 0.1667, 0.2629], ["H", 0.3333, 0.5, 0.2629], ["H", 0.5, 0.8333, 0.2629], ["H", 0.6667, 0.6667, 0.2629], ["H", 0.6667, 0.1667, 0.2629], ["H", 0.8333, 0.5, 0.2629], ["H", 0.0, 0.8333, 0.2629], ["H", 1.0, 0.3333, 0.2629], ["O", 0.4628, 0.4451, 0.7624], ["La", 0.8204, 0.9367, 0.6789], ["O", 0.1756, 0.3513, 0.651], ["Hf", 0.0111, 0.3334, 0.6728], ["O", 0.3363, 0.0817, 0.7104], ["Hf", 0.1638, 0.9908, 0.6799], ["O", 0.8774, 0.1672, 0.9601], ["O", 0.644, 0.3269, 0.6514], ["O", 0.0096, 0.4975, 0.9571], ["O", 0.6584, 0.7367, 0.9114], ["O", 0.8676, 0.1208, 0.7588], ["O", 0.8644, 0.6048, 0.7428], ["La", 0.584, 0.7132, 0.7578], ["O", 0.4209, 0.9488, 0.8438], ["O", 0.167, 0.8453, 0.6519], ["O", 0.7664, 0.7827, 0.722], ["La", 0.6184, 0.079, 0.8082], ["Hf", 0.2523, 0.5463, 0.7241], ["O", 0.314, 0.4478, 0.815], ["O", 0.4933, 0.9985, 0.6573], ["O", 0.5065, 0.0154, 0.9611], ["La", 0.4346, 0.1808, 0.8625], ["N", 0.2445, 0.344, 0.712], ["O", 0.4899, 0.3073, 0.9084], ["O", 0.6725, 0.4044, 0.7973], ["La", 0.8649, 0.5995, 0.794], ["O", 0.4168, 0.5049, 0.9048], ["O", 0.3001, 0.6863, 0.8557], ["Hf", 0.7146, 0.8194, 0.8309], ["O", 0.6878, 0.9825, 0.8549], ["O", 0.7785, 0.6928, 0.8554], ["N", 0.068, 0.494, 0.7029], ["O", 0.5056, 0.4272, 0.8514], ["O", 0.3185, 0.6465, 0.9627], ["Hf", 0.9458, 0.81, 0.735], ["O", 0.834, 0.6373, 0.9595], ["N", 0.326, 0.1492, 0.9554], ["O", 0.5861, 0.0707, 0.8983], ["La", 0.4153, 0.461, 0.671], ["O", 0.0734, 0.7915, 0.8465], ["Hf", 0.1435, 0.6759, 0.6785], ["La", 0.8229, 0.9341, 0.9381], ["O", 0.3205, 0.0152, 0.9065], ["O", 0.472, 0.4927, 0.9596], ["O", 0.007, 0.9266, 0.9011], ["O", 0.3028, 0.6752, 0.6517], ["La", 0.3338, 0.8945, 0.746], ["O", 0.1158, 0.3873, 0.7574], ["Hf", 0.168, 0.9634, 0.9357], ["La", 0.2539, 0.4528, 0.8654], ["Hf", 0.2266, 0.7783, 0.8286], ["O", 0.857, 0.3353, 0.9097], ["O", 0.565, 0.059, 0.7577], ["La", 0.151, 0.0442, 0.8047], ["O", 0.6225, 0.8058, 0.9648], ["O", 0.9902, 0.4917, 0.6509], ["O", 0.1495, 0.4897, 0.9098], ["Hf", 0.3377, 0.3234, 0.9333], ["O", 0.4466, 0.6264, 0.7037], ["O", 0.0248, 0.9801, 0.9614], ["N", 0.304, 0.7561, 0.7067], ["O", 0.0274, 0.0025, 0.6521], ["Hf", 0.0227, 0.1007, 0.8712], ["O", 0.6632, 0.6507, 0.8013], ["O", 0.9197, 0.1781, 0.7043], ["O", 0.8137, 0.6485, 0.656], ["O", 0.3998, 0.2065, 0.8105], ["O", 0.9892, 0.2558, 0.858], ["Hf", 0.3728, 0.2915, 0.733], ["O", 0.9746, 0.8468, 0.777], ["Hf", 0.2128, 0.5122, 0.7899], ["O", 0.1758, 0.3299, 0.959], ["O", 0.1625, 0.2459, 0.9064], ["Hf", 0.948, 0.7441, 0.8809], ["Hf", 0.8338, 0.4899, 0.9351], ["O", 0.0381, 0.0108, 0.7124], ["Hf", 0.1927, 0.6604, 0.9321], ["N", 0.5208, 0.367, 0.7001], ["Hf", 0.5028, 0.4158, 0.8055], ["Hf", 0.7796, 0.1875, 0.8772], ["Hf", 0.4879, 0.8532, 0.8731], ["Hf", 0.6086, 0.5693, 0.8826], ["O", 0.3954, 0.7604, 0.9121], ["O", 0.0753, 0.7968, 0.7037], ["O", 0.683, 0.234, 0.8471], ["La", 0.7828, 0.4983, 0.6929], ["O", 0.3315, 0.1554, 0.6545], ["O", 0.9245, 0.9642, 0.838], ["N", 0.6125, 0.7863, 0.6532], ["O", 0.6379, 0.8811, 0.7979], ["O", 0.1953, 0.1603, 0.7598], ["O", 0.1826, 0.8198, 0.9595], ["Hf", 0.505, 0.1396, 0.9321], ["Hf", 0.055, 0.1956, 0.7377], ["O", 0.6709, 0.3245, 0.9562], ["O", 0.8899, 0.1104, 0.9043], ["Hf", 0.4752, 0.8141, 0.6779], ["O", 0.2585, 0.899, 0.7938], ["N", 0.338, 0.664, 0.7632], ["Hf", 0.4852, 0.6643, 0.9374], ["O", 0.8533, 0.1693, 0.651], ["O", 0.6891, 0.2405, 0.7051], ["O", 0.5485, 0.7095, 0.8588], ["O", 0.7761, 0.5577, 0.8992], ["Hf", 0.512, 0.1889, 0.6803], ["O", 0.2038, 0.1542, 0.8532], ["Hf", 0.7259, 0.1141, 0.7299], ["O", 0.102, 0.5915, 0.8083], ["O", 0.0454, 0.6887, 0.9106], ["O", 0.6277, 0.9359, 0.7089], ["Hf", 0.0158, 0.2986, 0.9296]]}, "structure_after_r2scan": {"lattice_angstrom": [[9.567, 5.524, 0.0], [-9.567, 5.524, 0.0], [0.0, 0.0, 45.829]], "sites_fractional": [["Ga", 0.9958, 0.5012, 0.6107], ["Ga", 0.1657, 0.8381, 0.6116], ["Ga", 0.0007, 0.0006, 0.612], ["Ga", 0.1643, 0.3349, 0.6113], ["Ga", 0.3288, 0.6737, 0.6124], ["Ga", 0.3301, 0.1661, 0.6132], ["Ga", 0.503, 0.5034, 0.6015], ["Ga", 0.6558, 0.8277, 0.6149], ["Ga", 0.4992, 0.0036, 0.6154], ["Ga", 0.6677, 0.3359, 0.612], ["Ga", 0.8318, 0.6662, 0.6161], ["Ga", 0.8328, 0.1672, 0.612], ["N", 0.1628, 0.6694, 0.5976], ["N", 0.335, 0.0041, 0.5986], ["N", 0.1671, 0.1696, 0.5982], ["N", 0.3339, 0.5059, 0.5985], ["N", 0.4959, 0.8376, 0.5985], ["N", 0.4962, 0.3315, 0.5977], ["N", 0.6701, 0.6703, 0.5977], ["N", 0.8295, 0.9959, 0.5994], ["N", 0.6649, 0.167, 0.5989], ["N", 0.83, 0.5025, 0.598], ["N", 0.9961, 0.8319, 0.5985], ["N", 0.9998, 0.3355, 0.5972], ["Ga", 0.1659, 0.6673, 0.5555], ["Ga", 0.3344, 0.0001, 0.5562], ["Ga", 0.1667, 0.1664, 0.5557], ["Ga", 0.3306, 0.501, 0.5547], ["Ga", 0.5, 0.835, 0.5563], ["Ga", 0.4994, 0.3299, 0.5546], ["Ga", 0.6716, 0.6713, 0.555], ["Ga", 0.8327, 0.9993, 0.5566], ["Ga", 0.6659, 0.1655, 0.5563], ["Ga", 0.8329, 0.5011, 0.5559], ["Ga", 0.9991, 0.8325, 0.5562], ["Ga", 0.9991, 0.3333, 0.5553], ["N", 0.0, 0.5, 0.5416], ["N", 0.1667, 0.8333, 0.5416], ["N", 0.0, 0.0, 0.5416], ["N", 0.1667, 0.3333, 0.5416], ["N", 0.3333, 0.6667, 0.5416], ["N", 0.3333, 0.1667, 0.5416], ["N", 0.5, 0.5, 0.5416], ["N", 0.6667, 0.8333, 0.5416], ["N", 0.5, 0.0, 0.5416], ["N", 0.6667, 0.3333, 0.5416], ["N", 0.8333, 0.6667, 0.5416], ["N", 0.8333, 0.1667, 0.5416], ["Ga", 0.0, 0.5, 0.4989], ["Ga", 0.1667, 0.8333, 0.4989], ["Ga", 0.0, 0.0, 0.4989], ["Ga", 0.1667, 0.3333, 0.4989], ["Ga", 0.3333, 0.6667, 0.4989], ["Ga", 0.3333, 0.1667, 0.4989], ["Ga", 0.5, 0.5, 0.4989], ["Ga", 0.6667, 0.8333, 0.4989], ["Ga", 0.5, 0.0, 0.4989], ["Ga", 0.6667, 0.3333, 0.4989], ["Ga", 0.8333, 0.6667, 0.4989], ["Ga", 0.8333, 0.1667, 0.4989], ["N", 0.1667, 0.6667, 0.4849], ["N", 0.3333, 1.0, 0.4849], ["N", 0.1667, 0.1667, 0.4849], ["N", 0.3333, 0.5, 0.4849], ["N", 0.5, 0.8333, 0.4849], ["N", 0.5, 0.3333, 0.4849], ["N", 0.6667, 0.6667, 0.4849], ["N", 0.8333, 1.0, 0.4849], ["N", 0.6667, 0.1667, 0.4849], ["N", 0.8333, 0.5, 0.4849], ["N", 0.0, 0.8333, 0.4849], ["N", 1.0, 0.3333, 0.4849], ["Ga", 0.1667, 0.6667, 0.4422], ["Ga", 0.3333, 1.0, 0.4422], ["Ga", 0.1667, 0.1667, 0.4422], ["Ga", 0.3333, 0.5, 0.4422], ["Ga", 0.5, 0.8333, 0.4422], ["Ga", 0.5, 0.3333, 0.4422], ["Ga", 0.6667, 0.6667, 0.4422], ["Ga", 0.8333, 1.0, 0.4422], ["Ga", 0.6667, 0.1667, 0.4422], ["Ga", 0.8333, 0.5, 0.4422], ["Ga", 0.0, 0.8333, 0.4422], ["Ga", 1.0, 0.3333, 0.4422], ["N", 0.0, 0.5, 0.4282], ["N", 0.1667, 0.8333, 0.4282], ["N", 0.0, 0.0, 0.4282], ["N", 0.1667, 0.3333, 0.4282], ["N", 0.3333, 0.6667, 0.4282], ["N", 0.3333, 0.1667, 0.4282], ["N", 0.5, 0.5, 0.4282], ["N", 0.6667, 0.8333, 0.4282], ["N", 0.5, 0.0, 0.4282], ["N", 0.6667, 0.3333, 0.4282], ["N", 0.8333, 0.6667, 0.4282], ["N", 0.8333, 0.1667, 0.4282], ["Ga", 0.0, 0.5, 0.3855], ["Ga", 0.1667, 0.8333, 0.3855], ["Ga", 0.0, 0.0, 0.3855], ["Ga", 0.1667, 0.3333, 0.3855], ["Ga", 0.3333, 0.6667, 0.3855], ["Ga", 0.3333, 0.1667, 0.3855], ["Ga", 0.5, 0.5, 0.3855], ["Ga", 0.6667, 0.8333, 0.3855], ["Ga", 0.5, 0.0, 0.3855], ["Ga", 0.6667, 0.3333, 0.3855], ["Ga", 0.8333, 0.6667, 0.3855], ["Ga", 0.8333, 0.1667, 0.3855], ["N", 0.1667, 0.6667, 0.3716], ["N", 0.3333, 1.0, 0.3716], ["N", 0.1667, 0.1667, 0.3716], ["N", 0.3333, 0.5, 0.3716], ["N", 0.5, 0.8333, 0.3716], ["N", 0.5, 0.3333, 0.3716], ["N", 0.6667, 0.6667, 0.3716], ["N", 0.8333, 1.0, 0.3716], ["N", 0.6667, 0.1667, 0.3716], ["N", 0.8333, 0.5, 0.3716], ["N", 0.0, 0.8333, 0.3716], ["N", 1.0, 0.3333, 0.3716], ["H", 0.3333, 1.0, 0.3493], ["H", 0.1667, 0.1667, 0.3493], ["H", 0.3333, 0.5, 0.3493], ["H", 0.5, 0.8333, 0.3493], ["H", 0.6667, 0.6667, 0.3493], ["H", 0.6667, 0.1667, 0.3493], ["H", 0.8333, 0.5, 0.3493], ["H", 0.0, 0.8333, 0.3493], ["H", 1.0, 0.3333, 0.3493], ["Ga", 0.0029, 0.4992, 0.999], ["Ga", 0.1704, 0.8314, 0.0009], ["Ga", 0.0073, 0.9983, 0.0016], ["Ga", 0.1699, 0.3339, 0.9996], ["Ga", 0.3332, 0.6643, 0.0026], ["Ga", 0.3328, 0.1629, 0.9975], ["Ga", 0.5003, 0.4984, 0.0002], ["Ga", 0.6616, 0.8287, 0.0042], ["Ga", 0.5016, 0.9996, 0.0003], ["Ga", 0.6685, 0.3303, 0.9979], ["Ga", 0.8355, 0.6636, 0.9994], ["Ga", 0.8399, 0.1686, 0.9992], ["N", 0.1656, 0.6638, 0.0145], ["N", 0.3343, 0.0001, 0.0142], ["N", 0.1704, 0.1679, 0.014], ["N", 0.3353, 0.4984, 0.015], ["N", 0.4969, 0.8331, 0.0158], ["N", 0.5017, 0.3306, 0.0124], ["N", 0.6684, 0.6626, 0.0143], ["N", 0.836, 0.9976, 0.0134], ["N", 0.6722, 0.1672, 0.0133], ["N", 0.8346, 0.4953, 0.0132], ["N", 0.0019, 0.8287, 0.0144], ["N", 0.0047, 0.3355, 0.0138], ["Ga", 0.1657, 0.666, 0.0569], ["Ga", 0.3335, 0.0007, 0.0564], ["Ga", 0.1682, 0.1676, 0.0564], ["Ga", 0.3334, 0.4992, 0.057], ["Ga", 0.4989, 0.8339, 0.0576], ["Ga", 0.5002, 0.3323, 0.0556], ["Ga", 0.667, 0.665, 0.0568], ["Ga", 0.8344, 0.0007, 0.0565], ["Ga", 0.6678, 0.1674, 0.056], ["Ga", 0.8333, 0.4988, 0.0559], ["Ga", 1.0, 0.8321, 0.0567], ["Ga", 0.0009, 0.3341, 0.0563], ["N", 0.0, 0.5, 0.0706], ["N", 0.1667, 0.8333, 0.0706], ["N", 0.0, 0.0, 0.0706], ["N", 0.1667, 0.3333, 0.0706], ["N", 0.3333, 0.6667, 0.0706], ["N", 0.3333, 0.1667, 0.0706], ["N", 0.5, 0.5, 0.0706], ["N", 0.6667, 0.8333, 0.0706], ["N", 0.5, 0.0, 0.0706], ["N", 0.6667, 0.3333, 0.0706], ["N", 0.8333, 0.6667, 0.0706], ["N", 0.8333, 0.1667, 0.0706], ["Ga", 0.0, 0.5, 0.1133], ["Ga", 0.1667, 0.8333, 0.1133], ["Ga", 0.0, 0.0, 0.1133], ["Ga", 0.1667, 0.3333, 0.1133], ["Ga", 0.3333, 0.6667, 0.1133], ["Ga", 0.3333, 0.1667, 0.1133], ["Ga", 0.5, 0.5, 0.1133], ["Ga", 0.6667, 0.8333, 0.1133], ["Ga", 0.5, 0.0, 0.1133], ["Ga", 0.6667, 0.3333, 0.1133], ["Ga", 0.8333, 0.6667, 0.1133], ["Ga", 0.8333, 0.1667, 0.1133], ["N", 0.1667, 0.6667, 0.1273], ["N", 0.3333, 1.0, 0.1273], ["N", 0.1667, 0.1667, 0.1273], ["N", 0.3333, 0.5, 0.1273], ["N", 0.5, 0.8333, 0.1273], ["N", 0.5, 0.3333, 0.1273], ["N", 0.6667, 0.6667, 0.1273], ["N", 0.8333, 1.0, 0.1273], ["N", 0.6667, 0.1667, 0.1273], ["N", 0.8333, 0.5, 0.1273], ["N", 0.0, 0.8333, 0.1273], ["N", 1.0, 0.3333, 0.1273], ["Ga", 0.1667, 0.6667, 0.17], ["Ga", 0.3333, 1.0, 0.17], ["Ga", 0.1667, 0.1667, 0.17], ["Ga", 0.3333, 0.5, 0.17], ["Ga", 0.5, 0.8333, 0.17], ["Ga", 0.5, 0.3333, 0.17], ["Ga", 0.6667, 0.6667, 0.17], ["Ga", 0.8333, 1.0, 0.17], ["Ga", 0.6667, 0.1667, 0.17], ["Ga", 0.8333, 0.5, 0.17], ["Ga", 0.0, 0.8333, 0.17], ["Ga", 1.0, 0.3333, 0.17], ["N", 0.0, 0.5, 0.184], ["N", 0.1667, 0.8333, 0.184], ["N", 0.0, 0.0, 0.184], ["N", 0.1667, 0.3333, 0.184], ["N", 0.3333, 0.6667, 0.184], ["N", 0.3333, 0.1667, 0.184], ["N", 0.5, 0.5, 0.184], ["N", 0.6667, 0.8333, 0.184], ["N", 0.5, 0.0, 0.184], ["N", 0.6667, 0.3333, 0.184], ["N", 0.8333, 0.6667, 0.184], ["N", 0.8333, 0.1667, 0.184], ["Ga", 0.0, 0.5, 0.2267], ["Ga", 0.1667, 0.8333, 0.2267], ["Ga", 0.0, 0.0, 0.2267], ["Ga", 0.1667, 0.3333, 0.2267], ["Ga", 0.3333, 0.6667, 0.2267], ["Ga", 0.3333, 0.1667, 0.2267], ["Ga", 0.5, 0.5, 0.2267], ["Ga", 0.6667, 0.8333, 0.2267], ["Ga", 0.5, 0.0, 0.2267], ["Ga", 0.6667, 0.3333, 0.2267], ["Ga", 0.8333, 0.6667, 0.2267], ["Ga", 0.8333, 0.1667, 0.2267], ["N", 0.1667, 0.6667, 0.2407], ["N", 0.3333, 1.0, 0.2407], ["N", 0.1667, 0.1667, 0.2407], ["N", 0.3333, 0.5, 0.2407], ["N", 0.5, 0.8333, 0.2407], ["N", 0.5, 0.3333, 0.2407], ["N", 0.6667, 0.6667, 0.2407], ["N", 0.8333, 1.0, 0.2407], ["N", 0.6667, 0.1667, 0.2407], ["N", 0.8333, 0.5, 0.2407], ["N", 0.0, 0.8333, 0.2407], ["N", 1.0, 0.3333, 0.2407], ["H", 0.3333, 1.0, 0.2629], ["H", 0.1667, 0.1667, 0.2629], ["H", 0.3333, 0.5, 0.2629], ["H", 0.5, 0.8333, 0.2629], ["H", 0.6667, 0.6667, 0.2629], ["H", 0.6667, 0.1667, 0.2629], ["H", 0.8333, 0.5, 0.2629], ["H", 0.0, 0.8333, 0.2629], ["H", 1.0, 0.3333, 0.2629], ["O", 0.4696, 0.4588, 0.7623], ["La", 0.825, 0.9559, 0.6794], ["O", 0.1798, 0.3631, 0.6511], ["Hf", 0.0158, 0.3463, 0.6731], ["O", 0.3406, 0.097, 0.7104], ["Hf", 0.166, 0.002, 0.6797], ["O", 0.8816, 0.1767, 0.9602], ["O", 0.6436, 0.3364, 0.6509], ["O", 0.0121, 0.5039, 0.9569], ["O", 0.6623, 0.7558, 0.9108], ["O", 0.8725, 0.1462, 0.7595], ["O", 0.8663, 0.6236, 0.7429], ["La", 0.5883, 0.7285, 0.758], ["O", 0.429, 0.965, 0.8437], ["O", 0.1703, 0.8553, 0.6516], ["O", 0.7713, 0.8055, 0.7226], ["La", 0.6259, 0.0994, 0.808], ["Hf", 0.255, 0.5625, 0.7249], ["O", 0.321, 0.4661, 0.8147], ["O", 0.4966, 0.0101, 0.6569], ["O", 0.5083, 0.0203, 0.9612], ["La", 0.4427, 0.1965, 0.8622], ["N", 0.2479, 0.3618, 0.7123], ["O", 0.4895, 0.3071, 0.9091], ["O", 0.6824, 0.4235, 0.7979], ["La", 0.8742, 0.6201, 0.7945], ["O", 0.4266, 0.5163, 0.9049], ["O", 0.3078, 0.7019, 0.8557], ["Hf", 0.7248, 0.8412, 0.8301], ["O", 0.6972, 0.9998, 0.8543], ["O", 0.7905, 0.7153, 0.8549], ["N", 0.0706, 0.5062, 0.7032], ["O", 0.512, 0.4448, 0.8515], ["O", 0.3227, 0.6547, 0.9625], ["Hf", 0.9498, 0.8285, 0.7349], ["O", 0.8359, 0.6418, 0.96], ["N", 0.3274, 0.1545, 0.9555], ["O", 0.5922, 0.0786, 0.8981], ["La", 0.4231, 0.4872, 0.6715], ["O", 0.082, 0.8082, 0.847], ["Hf", 0.1444, 0.6883, 0.6789], ["La", 0.828, 0.9481, 0.9381], ["O", 0.3229, 0.0157, 0.907], ["O", 0.4754, 0.5005, 0.9598], ["O", 0.0132, 0.94, 0.9009], ["O", 0.3066, 0.6851, 0.6523], ["La", 0.3418, 0.9127, 0.7467], ["O", 0.1208, 0.4048, 0.7583], ["Hf", 0.1695, 0.9679, 0.9357], ["La", 0.2615, 0.4641, 0.8654], ["Hf", 0.2334, 0.7941, 0.8288], ["O", 0.8611, 0.3474, 0.9096], ["O", 0.5722, 0.0856, 0.7581], ["La", 0.1589, 0.0622, 0.8048], ["O", 0.6285, 0.812, 0.9649], ["O", 0.9927, 0.4994, 0.6508], ["O", 0.1539, 0.5014, 0.9098], ["Hf", 0.3431, 0.3321, 0.9332], ["O", 0.4519, 0.6466, 0.7054], ["O", 0.0256, 0.982, 0.9618], ["N", 0.3046, 0.7715, 0.7067], ["O", 0.0274, 0.0084, 0.652], ["Hf", 0.0304, 0.1149, 0.8713], ["O", 0.6684, 0.6667, 0.8018], ["O", 0.9217, 0.193, 0.7048], ["O", 0.817, 0.655, 0.6556], ["O", 0.4092, 0.2245, 0.8106], ["O", 0.9966, 0.2712, 0.8587], ["Hf", 0.3754, 0.3061, 0.7328], ["O", 0.9805, 0.8663, 0.7766], ["Hf", 0.2169, 0.5303, 0.7906], ["O", 0.1798, 0.3384, 0.9593], ["O", 0.169, 0.2606, 0.9066], ["Hf", 0.9553, 0.7577, 0.8811], ["Hf", 0.8361, 0.4984, 0.9345], ["O", 0.0434, 0.0275, 0.712], ["Hf", 0.2002, 0.6734, 0.9316], ["N", 0.5227, 0.3817, 0.6995], ["Hf", 0.5116, 0.434, 0.8055], ["Hf", 0.7874, 0.2015, 0.8769], ["Hf", 0.4956, 0.8697, 0.8731], ["Hf", 0.619, 0.5939, 0.8812], ["O", 0.4005, 0.7705, 0.912], ["O", 0.0735, 0.8083, 0.7031], ["O", 0.6906, 0.2525, 0.8479], ["La", 0.7839, 0.5105, 0.6939], ["O", 0.333, 0.1621, 0.654], ["O", 0.9348, 0.9853, 0.8373], ["N", 0.6137, 0.7948, 0.6544], ["O", 0.6482, 0.9014, 0.7971], ["O", 0.198, 0.1766, 0.7596], ["O", 0.1855, 0.8265, 0.96], ["Hf", 0.5068, 0.1439, 0.9319], ["Hf", 0.0583, 0.2137, 0.7382], ["O", 0.6741, 0.3316, 0.9561], ["O", 0.8968, 0.1239, 0.9044], ["Hf", 0.478, 0.829, 0.6788], ["O", 0.2627, 0.9164, 0.7942], ["N", 0.342, 0.6831, 0.764], ["Hf", 0.49, 0.6741, 0.9372], ["O", 0.8598, 0.1789, 0.651], ["O", 0.693, 0.2578, 0.7046], ["O", 0.5582, 0.7282, 0.858], ["O", 0.7801, 0.573, 0.8991], ["Hf", 0.5137, 0.2021, 0.6802], ["O", 0.2132, 0.1757, 0.8537], ["Hf", 0.7305, 0.1342, 0.7302], ["O", 0.1046, 0.608, 0.8088], ["O", 0.0509, 0.7029, 0.9113], ["O", 0.6275, 0.9552, 0.7095], ["Hf", 0.0217, 0.3116, 0.9297]]}, "definitions": "The barrier for holes is the channel's valence edge less the insulator's, and that for electrons is the insulator's conduction edge less the channel's. By our own rule, the glass's valence edge passes over one filled level for every 20 anions, which in oxides usually puts it 0.2 to 0.7 eV under the highest, and with nitrogen can put it further. Its conduction edge passes over up to as many empty levels that are spread over fewer than ten atoms.", "run_times": ["r²SCAN and HSE06 on the channel's crystal (4 atoms): 11 s on 16 vCPUs (Intel Xeon).", "melt, quench and vibrations of the glass with PET-MAD, 6 runs (94 atoms): 1,290 to 2,328 s each on 4 vCPUs (AMD EPYC, Intel Xeon).", "r²SCAN relaxation of the glass in the DFT code, 6 runs (94 atoms): 141 to 1,200 s each on 16 vCPUs (AMD EPYC, Intel Xeon).", "levels of the glass in the DFT code, once with HSE06 and twice with dielectric-dependent PBE0, 6 runs (94 atoms): 397 to 1,052 s each on 16 vCPUs (AMD EPYC, Intel Xeon).", "melt and quench of the insulator on the channel with PET-MAD, 10 runs (279 atoms): 992 to 2,519 s each on 16 vCPUs (AMD EPYC, Intel Xeon).", "r²SCAN relaxation of the stack in the DFT code, 10 runs (369 atoms): 475 to 1,015 s each on 16 vCPUs (AMD EPYC, Intel Xeon)."]}